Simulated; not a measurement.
{"subject": "Segregation of S in place of Al to the coincidence interface of Al3Sc(111) with Ti-terminated TiN(111)", "series": ["Guests in place of Al at the coincidence interface of Al3Sc(111) with Ti-terminated TiN(111), in which the guest changes", "S in place of Al at the interfaces of Al3Sc (L12), in which the other material or the faces that meet changes"], "method": "Plane-wave PAW r²SCAN, at a cutoff of 510 eV, with no spin–orbit coupling, zero-point energy or entropy. The periodic cell has 156 sites and one guest for every 0.87 nm² of the interface, 10.0 Å from its images. Its size is fixed, and its second interface, whose atoms are held, is 14.3 Å away across the Al3Sc. The learned potential PET-MAD proposed forms at the interface from 24 starts. r²SCAN relaxed 2 of those forms, mostly the likeliest to be lowest. The perfect crystal, in a cell of 108 sites, was searched likewise. Throughout, the perfect crystal included, the guest replaces one Al atom. It may prefer another sort of site, which isn't compared here. A guest beside a vacancy wasn't tried, and a large one may lie lower there. Nor was it tried on the sites of the TiN or inside that, where it may lie lower. Relaxations ran to 0.015 eV/Å, looser than the program's default, on 4 k-points with a Gaussian smearing of 0.25 eV. Each energy is a single point on 28 k-points, at a smearing of 0.15 eV, with a search for lower electronic states, extrapolated to no smearing. In those the program solves a few k-points and interpolates to the rest, which isn't its default, and the search's trials take a coarser mesh. The other cells' meshes are about as dense. The other methods are such single points on r²SCAN's lowest structures, scaled to their own volume of Al3Sc: PBEsol (480 eV, lengths × 0.9961) and RPBE (480 eV, lengths × 1.0128). Neighbours are an element's atoms up to 1.25 times as far as its nearest. A Bader charge is left out where the program warned that the basins are ill-defined. A segregation energy is a form's energy less that of the guest's lowest form in the perfect crystal, so a negative one means that the interface binds it. Whether the guest would dissolve or precipitate isn't tested.", "known_errors": "In our tests on 6 cases at interfaces, twice the area moved the lowest segregation energy by 0.04 eV on average (8% of the mean size, and at most 0.11 eV), and the change in the work of separation by 0.07 eV on average (8% of the mean size, and at most 0.18 eV). Harder searches on other potentials found a form over 0.05 eV lower, in the bulk or at the interface, in none of 20 random cases, and on the faces in 4 of 20. None of those tests had a compound wire or SiO2. ", "lab_check": "Too few measurements could be compared to pass or fail our segregation energies at interfaces. Against the only one, a loosely measured enthalpy at Al's interface with Al₂O₃, r²SCAN bound the guest too weakly, by 57% of the measured size.", "clean_interface": {"method": "r²SCAN", "surface_cells_of_wire_and_partner": [1, 4], "angle_between_their_shortest_lattice_vectors_deg": 0.0, "wire_strain_percent": 0, "partner_principal_strains_percent": [-3.4, -3.4], "wire_thickness_A": 14.3, "partner_thickness_A": 9.7, "wire_atoms_in_a_full_layer": 12, "wire_atoms_added_at_the_interface": 0, "wires_outer_layers": [{"atoms": 12, "spacing_from_the_partners_first_layer_A": 2.33}], "pairs_across_the_interface": {"Al-N": {"shortest_A": 3.82}, "Al-Ti": {"shortest_A": 2.82, "within_3.37_A": {"pairs_per_nm2": 31.1, "mean_A": 2.82}}, "Sc-N": {"shortest_A": 4.02}, "Sc-Ti": {"shortest_A": 3.0, "within_3.96_A": {"pairs_per_nm2": 10.4, "mean_A": 3.0}}}, "work_of_separation_J_m2": 3.97, "work_of_parting_one_layer_within_the_wire_J_m2": 2.72, "found_by": "learned potentials' searches over translations and the number of the wire's formula units, with the lowest forms relaxed in r²SCAN. The orientation and termination were chosen, and the interface was kept sharp."}, "in_the_perfect_crystal": [{"form": "in place of Al", "r²SCAN": {"site_without_the_guest": {"neighbours": "4 Sc at a mean 2.89 Å and 8 Al at a mean 2.89 Å", "Voronoi_volume_A3": 17.1}, "guest_off_that_site_A": 0.51, "guest_to_neighbours_A": {"Al": [2.64, 2.64, 2.65, 2.65], "Sc": [2.81, 2.82, 2.82, 2.84]}, "guest_Voronoi_volume_A3": 17.0, "largest_move_of_the_host_A": 0.12, "guest_Bader_charge_e": -1.68, "guest_Hirshfeld_moment_muB": 0.0}, "PBEsol": {"guest_Hirshfeld_moment_muB": 0.0}, "RPBE": {"guest_Hirshfeld_moment_muB": 0.0}}], "at_the_interface": [{"form": "in place of Al, 1.1 Å from the plane", "such_places_per_nm2": 10.37, "r²SCAN": {"site_without_the_guest": {"neighbours": "6 Al at a mean 2.91 Å, 3 Ti at a mean 2.82 Å, 3 Sc at a mean 2.93 Å and 3 N at a mean 3.84 Å", "Voronoi_volume_A3": 17.1}, "guest_off_that_site_A": 0.43, "guest_to_neighbours_A": {"Ti": [2.47, 2.47, 2.49], "Sc": [2.8, 2.8, 3.3], "Al": [2.93, 2.93, 3.13, 3.14, 3.43, 3.43]}, "guest_Voronoi_volume_A3": 16.9, "largest_move_of_the_host_A": 0.17, "guest_Hirshfeld_moment_muB": 0.0, "segregation_energy_eV": -0.81}, "PBEsol": {"guest_Hirshfeld_moment_muB": 0.0}, "RPBE": {"guest_Hirshfeld_moment_muB": 0.0}}, {"form": "in place of Al, 3.6 Å from the plane", "such_places_per_nm2": 10.37, "r²SCAN": {"site_without_the_guest": {"neighbours": "4 Sc at a mean 2.87 Å and 8 Al at a mean 2.91 Å", "Voronoi_volume_A3": 17.2}, "guest_off_that_site_A": 0.48, "guest_to_neighbours_A": {"Al": [2.67, 2.67, 2.79, 2.8, 3.22, 3.23], "Sc": [2.7, 2.7, 2.78, 2.79]}, "guest_Voronoi_volume_A3": 16.9, "largest_move_of_the_host_A": 0.21, "guest_Bader_charge_e": -1.62, "guest_Hirshfeld_moment_muB": 0.0, "segregation_energy_eV": -0.27}}], "lowest_form": {"segregation_energy_eV": {"r²SCAN": -0.81, "PBEsol": -0.8, "RPBE": -0.7}, "agreement": "The methods agree on the sign. In r²SCAN, PBEsol and RPBE the interface binds the guest. They span 0.11 eV, or 14% of the largest."}, "cohesion": {"method": "The cell is parted between its two materials by 13 Å of vacuum, with a dipole correction, and relaxed. The change in the work of separation is the guest's energy on the faces less that in its lowest form at the interface (Rice and Wang's measure), so a positive one strengthens it and a negative one embrittles it. This is ideal brittle parting, with no plasticity, and it matters only as far as the guest gathers there. r²SCAN relaxed 5 of the potential's forms on the faces. The two materials stay joined at the cell's second interface.", "lab_check": "This sort missed its lab check, of the sign of a guest's effect on adhesion. With the guest in the lowest form that counted on either face, r²SCAN (in some cases r²SCAN+rVV10) had the right sign in 12 of 13 cases where it lowers a measured adhesion, and in 6 of 11 where it raises one (3 of 11 before we found values on oxides' faces unsound, and stopped counting them). With the guest kept on the wire's face those were 9 of 13 and 9 of 11. Most of the measurements are loose, and a bare face can be far more reactive than a real one.", "doubts": ["Some of these results are doubtful; see the notes after them."], "with_the_guest_on_the_face_of_the_wire": {"form": "1.6 Å beyond the outermost plane of the face of Al3Sc, with one Al site left empty 3.5 Å away", "r²SCAN": {"site_without_the_guest": {"neighbours": "6 Al at a mean 2.91 Å and 3 Sc at a mean 2.94 Å"}, "guest_off_that_site_A": 3.54, "guest_to_neighbours_A": {"Al": [2.31, 2.38], "Sc": [2.44]}, "largest_move_of_the_host_A": 0.23, "guest_Bader_charge_e": -1.53, "guest_Hirshfeld_moment_muB": 0.0, "change_in_work_function_eV": 0.02, "segregation_energy_eV": -2.15}, "PBEsol": {"guest_Hirshfeld_moment_muB": 0.0}, "RPBE": {"guest_Hirshfeld_moment_muB": 0.0}, "change_in_work_of_separation_eV_per_guest": {"r²SCAN": -1.35, "PBEsol": -0.86, "RPBE": -1.25}, "at_this_coverage": {"r²SCAN": {"J_m2": -0.25, "percent_of_the_clean_work": -6.3}}, "agreement": "The methods agree on the sign. In r²SCAN, PBEsol and RPBE it lowers the work of this parting, which isn't the easiest. They span 0.49 eV, or 36% of the largest."}, "with_the_guest_on_the_face_of_the_other_material": {"form": "1.8 Å beyond the outermost plane of the face of TiN, with one Al site left empty on the other face", "r²SCAN": {"site_without_the_guest": {"neighbours": "6 Al at a mean 2.91 Å and 3 Sc at a mean 2.94 Å"}, "guest_to_neighbours_A": {"Ti": [2.42, 2.42, 2.42]}, "largest_move_of_the_host_A": 0.2, "guest_Bader_charge_e": -1.21, "guest_Hirshfeld_moment_muB": 0.12, "change_in_work_function_eV": 0.13, "segregation_energy_eV": -3.11}, "PBEsol": {"guest_Hirshfeld_moment_muB": 0.05}, "RPBE": {"guest_Hirshfeld_moment_muB": 0.09}, "change_in_work_of_separation_eV_per_guest": {"r²SCAN": -2.31, "PBEsol": -1.88, "RPBE": -2.16}, "at_this_coverage": {"r²SCAN": {"J_m2": -0.43, "percent_of_the_clean_work": -10.7}}, "agreement": "The methods agree on the sign. In r²SCAN, PBEsol and RPBE it lowers the work of separation of the interface. They span 0.43 eV, or 19% of the largest."}, "notes_on_the_results": {"doubts": ["In r²SCAN, PBEsol and RPBE, on the faces, the cell without the guest is magnetic, and the guest can change its moments.", "The clean Al3Sc parts more easily within itself, so this isn't where the joint would break, and its own atoms may also gain by staying on the other face."]}}, "structure": {"about": "The lowest form at the interface, relaxed in r²SCAN, in Å, from the guest outwards. The interface is normal to z.", "cell": [[8.669, 5.005, 0.0], [-8.669, 5.005, 0.0], [0.0, 0.0, 23.978]], "atoms": "S 0.00 0.00 0.00; Ti 0.06 1.61 1.88; Ti -1.36 -0.85 1.88; Ti 1.50 -0.87 1.79; Sc 1.42 2.33 -0.64; Sc -1.31 -2.39 -0.64; Al -2.89 0.03 -0.45; Al -1.48 2.49 -0.45; Al 1.56 -2.68 -0.43; Al 3.11 -0.01 -0.43; Sc 1.47 -0.85 -2.83; Al 0.03 1.65 -3.01; Al -1.42 -0.85 -3.01; N -1.38 0.79 3.05; N 1.52 0.78 3.03; N 0.08 -1.71 3.03; Ti -2.83 1.63 1.88; Ti 2.98 1.63 1.87; Ti 0.07 -3.40 1.87; Ti 0.07 -0.04 4.28; Al -2.84 1.64 -2.94; Al 2.95 1.62 -2.90; Al 0.07 -3.36 -2.90; N 0.06 3.30 3.03; N -2.83 -1.71 3.03; N 2.96 -1.71 3.02; Ti -1.37 4.12 1.81; Ti -4.26 -0.88 1.81; Ti 1.51 4.12 1.86; Ti -2.82 -3.37 1.86; Ti 4.41 -0.87 1.87; Sc -4.30 2.48 -0.65; Al 4.40 2.43 -0.44; Ti -1.37 2.46 4.27; Ti -2.82 -0.04 4.27; Ti 1.52 2.46 4.26; Ti -1.37 -2.55 4.26; Ti 2.96 -0.05 4.26; Ti 1.52 -2.55 4.26; Sc -4.27 -0.87 -2.90; Sc -1.38 4.13 -2.90; N -2.81 3.30 3.03; N -4.26 0.78 3.03; Al 4.39 -0.84 -2.92; N 4.41 0.79 3.03; Sc -1.41 0.81 -5.30; Al 1.50 0.79 -5.29; Al 0.07 -1.69 -5.29; N 0.07 1.62 5.54; N -1.37 -0.88 5.54; Al -5.78 -0.07 -0.43; N 1.52 -0.88 5.54; Al 5.84 0.03 -0.43; Ti -5.71 1.62 1.87; Al 0.05 3.31 -5.28; Al -2.84 -1.70 -5.28; Al 2.93 -1.69 -5.27; N -2.82 1.63 5.54; N 2.96 1.62 5.54; N 0.07 -3.38 5.54; Ti -4.26 2.46 4.26; Ti 4.40 2.45 4.26; Al -5.75 1.62 -2.92; N -5.70 -1.71 3.03; Al 5.82 1.62 -2.89; Al -4.29 0.80 -5.29; Al -2.84 3.31 -5.29; Sc 4.39 0.80 -5.26; Ti -1.38 0.79 6.82; Ti 1.52 0.79 6.82; Ti 0.07 -1.71 6.82; N -1.37 4.13 5.54; N -4.26 -0.88 5.54; N 1.51 4.13 5.54; Ti -5.71 -0.04 4.26; N 4.40 -0.88 5.54; Ti 5.85 -0.04 4.26; Ti 0.07 3.29 6.81; Ti -2.82 -1.71 6.81; Ti 2.96 -1.71 6.81; Al 0.07 -0.04 -7.64; Al -7.17 -0.85 -2.89; N -7.15 0.79 3.03; N 7.29 0.78 3.03; Al -5.72 -1.70 -5.27; N 0.08 -0.05 8.05; Ti -2.82 3.29 6.82; Ti -4.27 0.79 6.82; N -5.71 1.62 5.54; Ti 2.96 3.29 6.82; Al -2.84 -0.04 -7.64; Al -1.39 2.48 -7.64; Ti 4.40 0.79 6.82; Al 2.94 -0.04 -7.64; Al 1.50 -2.53 -7.64; Sc 1.50 2.47 -7.66; Sc -1.39 -2.54 -7.66; N 5.85 1.63 5.54; N -1.38 2.47 8.05; N -2.83 -0.05 8.05; N 1.51 2.46 8.04; N -1.38 -2.54 8.04; N 2.95 -0.05 8.05; N 1.51 -2.54 8.05; Al -8.58 -0.02 -0.43; Sc -7.17 0.80 -5.26; Al 7.28 0.80 -5.27; Sc -4.28 2.47 -7.66; Al 4.39 2.47 -7.64; Ti 0.08 1.63 9.21; Ti -1.38 -0.88 9.21; N -4.27 2.46 8.04; Ti 1.51 -0.88 9.27; N 0.06 4.96 8.05; N -4.27 -2.54 8.05; Al -5.72 -0.04 -7.64; Ti -8.59 -0.04 4.26; Al 5.84 -0.04 -7.64; Ti -2.83 1.63 9.21; Ti 2.95 1.63 9.21; Ti 0.06 -3.37 9.21; N -5.70 -0.05 8.05; Ti -7.16 0.79 6.82; N 5.86 -0.05 8.05; Ti 7.29 0.79 6.82; Al 0.08 1.64 -10.01; Al -1.38 -0.90 -10.01; Sc 1.51 -0.87 -10.02; Ti 1.51 4.12 9.21; Ti -2.81 -3.37 9.21; Ti -1.38 4.13 9.27; Ti -4.27 -0.88 9.27; Ti 4.40 -0.88 9.21; Al -2.85 1.64 -10.01; Al 2.94 1.64 -10.01; Al 0.05 -3.36 -10.01; Al 1.51 4.11 -10.01; Al -2.81 -3.36 -10.01; Sc -1.38 4.13 -10.02; Sc -4.27 -0.88 -10.02; Ti -5.70 1.63 9.21; Al 4.40 -0.90 -10.01; Al -8.61 -0.03 -7.64; Al -5.70 1.64 -10.01; Al 1.51 0.85 11.51; Al 0.02 -1.74 11.51; Sc -1.38 0.79 11.70; Al 0.12 3.27 11.51; Al -2.77 -1.74 11.51; Al 3.01 -1.74 11.51; Al -2.87 3.27 11.51; Al -4.27 0.85 11.51; Al 2.91 3.27 11.51; Al -1.38 -4.16 11.51; Sc 4.40 0.79 11.70; Sc -7.15 0.79 11.70"}, "run_times": ["relaxations with the learned potential PET-MAD, which propose the guest's sites, 3 runs (108 to 156 atoms): 78 to 159 s each on 16 vCPUs (AMD EPYC, Intel Xeon).", "r²SCAN relaxation, 7 runs (108 to 156 atoms): 79 to 338 s each on 8 vCPUs (AMD EPYC).", "r²SCAN single point, with a search for lower electronic states, in the DFT code, 2 runs (108 atoms): 355 to 418 s each on 8 vCPUs (AMD EPYC).", "PBEsol stresses of the perfect crystal, for its lattice, in the DFT code (4 atoms): 5 s on 16 vCPUs (AMD EPYC).", "PBEsol single point, with a search for lower electronic states, in the DFT code, 2 runs (108 atoms): 137 to 154 s each on 8 vCPUs (AMD EPYC).", "RPBE stresses of the perfect crystal, for its lattice, in the DFT code (4 atoms): 5 s on 16 vCPUs (AMD EPYC).", "RPBE single point, with a search for lower electronic states, in the DFT code, 2 runs (108 atoms): 140 to 166 s each on 8 vCPUs (AMD EPYC).", "r²SCAN single point, with a search for lower electronic states, in the DFT code, 5 runs (156 atoms): 33 to 145 s each on one H200.", "PBEsol single point, with a search for lower electronic states, in the DFT code, 4 runs (156 atoms): 19 to 59 s each on one H200.", "RPBE single point, with a search for lower electronic states, in the DFT code, 4 runs (156 atoms): 21 to 65 s each on one H200.", "r²SCAN relaxation (156 atoms): 30 s on one H200.", "r²SCAN relaxation, 5 runs (156 atoms): 541 to 771 s each on 16 vCPUs (AMD EPYC, Intel Xeon).", "r²SCAN relaxation (156 atoms): 22 s on one H100.", "r²SCAN single point, with a search for lower electronic states, in the DFT code (156 atoms): 120 s on one H100.", "PBEsol single point, with a search for lower electronic states, in the DFT code (156 atoms): 55 s on one H100.", "RPBE single point, with a search for lower electronic states, in the DFT code (156 atoms): 55 s on one H100."]}